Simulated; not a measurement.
{"material": "amorphous Zr₀.₆La₀.₄O₁.₁N₀.₄₇ on GaN", "family": "amorphous insulators on GaN and silicon carbide", "design": {"channel": "GaN", "host": "Zr", "guest": "La", "share": 0.4, "nitrogen": 0.3}, "what": "one periodic stack of amorphous Zr₀.₆La₀.₄O₁.₁N₀.₄₇ and GaN(0001), with two interfaces", "formula": "Ga120La16Zr24H18N142O48", "method": "Quenched from the melt with the learned potential PET-MAD, and partly relaxed in r²SCAN with the channel's inner planes held. The barriers use this stack's line-up, HSE06 edges for the channel, and dielectric-dependent PBE0 edges for the vibrating glass. The channel is two mirrored halves, whose backs are capped with hydrogen and face each other across a gap.", "check_against_measurements": {"summary": "Barriers for holes were compared with 18 photoemission values from three groups, mostly of simple oxides on GaN. A change of insulator within one group's values was 0.63 eV off, against 1.03 eV for predicting no change, but among the metal oxides alone it was hardly better than predicting no change. Barriers for electrons failed the same check (1.6 eV off, no better than no change), and oxynitrides, the interface's own dipole and the other properties are unchecked.", "properties": {"barrier for holes": {"bar": "missed, with an error in a change of 0.63 eV, where 0.5 was allowed and predicting no change gives 1.03", "least_change_taken_as_resolved": "0.65 eV"}}, "failed": {"barrier for electrons": "an error in a change of 1.63 eV, against a bar of 0.50 and 1.60 for predicting no change"}}, "known_limit": "Against 12 measured cases on GaN and SiC, ten of this method's conduction edges were within about 0.8 eV, as often high as low. MgO's was about 3 eV too low, and that of an oxide of Al and Ti 1.5 eV too high. So a change in the barrier for electrons between insulators was no better than predicting none.", "caveats": ["By our own rule, a cell is partly crystallised if its cations' strongest Bragg peak is over half a perfect crystal's. Glassy ones have 0.15 to 0.4 of it, and some lie between.", "The hybrid's gaps of these glasses can miss those of real films by about 2 eV either way. Silica's is 9.9 eV against a measured 8.9 (Afanas'ev and Stesmans, 2000), and MgO's barriers on GaN are 2.3 eV for holes and 0.1 for electrons, against a measured 1.2 and 2.8 (Supardan and colleagues, 2019)."], "against_photoemission": "This very pair wasn't compared. In the check's ZrO₂ on GaN, the insulator's conduction edge over the channel's valence edge is 0.32 eV below one group's measured value, and the barrier for holes is 0.75 eV above one group's measured value. Nitrogen moves the valence edge, and this design may miss by another amount.", "quench_ps": 13.8, "partly_crystallised": false, "strongest_bragg_peak_of_the_cations": 0.283, "barriers_ev": {"electrons": 1.278, "holes": -0.424}, "r2scan_gap_at_one_k_point_ev": 1.262, "largest_force_left_ev_angstrom": 0.051, "structure_from_learned_potential": {"lattice_angstrom": [[9.567, 5.524, 0.0], [-9.567, 5.524, 0.0], [0.0, 0.0, 46.715]], "sites_fractional": [["Ga", 0.002, 0.4936, 0.6018], ["Ga", 0.1737, 0.8312, 0.6015], ["Ga", 0.0029, 0.0025, 0.592], ["Ga", 0.1707, 0.3361, 0.5977], ["Ga", 0.3342, 0.667, 0.6024], ["Ga", 0.337, 0.1656, 0.6005], ["Ga", 0.5027, 0.4965, 0.6015], ["Ga", 0.6711, 0.8365, 0.6013], ["Ga", 0.5079, 0.0032, 0.6028], ["Ga", 0.6667, 0.3274, 0.6044], ["Ga", 0.8342, 0.6636, 0.5923], ["Ga", 0.838, 0.1676, 0.6028], ["N", 0.1675, 0.6639, 0.5871], ["N", 0.3371, 0.9986, 0.5877], ["N", 0.1711, 0.1668, 0.5855], ["N", 0.3395, 0.5038, 0.5867], ["N", 0.5027, 0.8338, 0.588], ["N", 0.5035, 0.3319, 0.5872], ["N", 0.6681, 0.6669, 0.5867], ["N", 0.8348, 0.9992, 0.5862], ["N", 0.672, 0.1666, 0.5872], ["N", 0.8351, 0.4969, 0.5875], ["N", 0.0046, 0.8334, 0.5876], ["N", 0.0014, 0.3302, 0.5857], ["Ga", 0.167, 0.6655, 0.5455], ["Ga", 0.335, 0.0001, 0.5456], ["Ga", 0.1698, 0.1691, 0.5435], ["Ga", 0.3348, 0.5018, 0.5451], ["Ga", 0.4994, 0.8337, 0.5459], ["Ga", 0.5015, 0.3335, 0.5456], ["Ga", 0.6642, 0.6666, 0.5443], ["Ga", 0.8308, 0.0006, 0.5442], ["Ga", 0.667, 0.1665, 0.5459], ["Ga", 0.8331, 0.4958, 0.5448], ["Ga", 0.0025, 0.8332, 0.5433], ["Ga", 0.9992, 0.3324, 0.5448], ["N", 0.0, 0.5, 0.5313], ["N", 0.1667, 0.8333, 0.5313], ["N", 0.0, 0.0, 0.5313], ["N", 0.1667, 0.3333, 0.5313], ["N", 0.3333, 0.6667, 0.5313], ["N", 0.3333, 0.1667, 0.5313], ["N", 0.5, 0.5, 0.5313], ["N", 0.6667, 0.8333, 0.5313], ["N", 0.5, 0.0, 0.5313], ["N", 0.6667, 0.3333, 0.5313], ["N", 0.8333, 0.6667, 0.5313], ["N", 0.8333, 0.1667, 0.5313], ["Ga", 0.0, 0.5, 0.4894], ["Ga", 0.1667, 0.8333, 0.4894], ["Ga", 0.0, 0.0, 0.4894], ["Ga", 0.1667, 0.3333, 0.4894], ["Ga", 0.3333, 0.6667, 0.4894], ["Ga", 0.3333, 0.1667, 0.4894], ["Ga", 0.5, 0.5, 0.4894], ["Ga", 0.6667, 0.8333, 0.4894], ["Ga", 0.5, 0.0, 0.4894], ["Ga", 0.6667, 0.3333, 0.4894], ["Ga", 0.8333, 0.6667, 0.4894], ["Ga", 0.8333, 0.1667, 0.4894], ["N", 0.1667, 0.6667, 0.4757], ["N", 0.3333, 1.0, 0.4757], ["N", 0.1667, 0.1667, 0.4757], ["N", 0.3333, 0.5, 0.4757], ["N", 0.5, 0.8333, 0.4757], ["N", 0.5, 0.3333, 0.4757], ["N", 0.6667, 0.6667, 0.4757], ["N", 0.8333, 1.0, 0.4757], ["N", 0.6667, 0.1667, 0.4757], ["N", 0.8333, 0.5, 0.4757], ["N", 0.0, 0.8333, 0.4757], ["N", 1.0, 0.3333, 0.4757], ["Ga", 0.1667, 0.6667, 0.4338], ["Ga", 0.3333, 1.0, 0.4338], ["Ga", 0.1667, 0.1667, 0.4338], ["Ga", 0.3333, 0.5, 0.4338], ["Ga", 0.5, 0.8333, 0.4338], ["Ga", 0.5, 0.3333, 0.4338], ["Ga", 0.6667, 0.6667, 0.4338], ["Ga", 0.8333, 1.0, 0.4338], ["Ga", 0.6667, 0.1667, 0.4338], ["Ga", 0.8333, 0.5, 0.4338], ["Ga", 0.0, 0.8333, 0.4338], ["Ga", 1.0, 0.3333, 0.4338], ["N", 0.0, 0.5, 0.4201], ["N", 0.1667, 0.8333, 0.4201], ["N", 0.0, 0.0, 0.4201], ["N", 0.1667, 0.3333, 0.4201], ["N", 0.3333, 0.6667, 0.4201], ["N", 0.3333, 0.1667, 0.4201], ["N", 0.5, 0.5, 0.4201], ["N", 0.6667, 0.8333, 0.4201], ["N", 0.5, 0.0, 0.4201], ["N", 0.6667, 0.3333, 0.4201], ["N", 0.8333, 0.6667, 0.4201], ["N", 0.8333, 0.1667, 0.4201], ["Ga", 0.0, 0.5, 0.3782], ["Ga", 0.1667, 0.8333, 0.3782], ["Ga", 0.0, 0.0, 0.3782], ["Ga", 0.1667, 0.3333, 0.3782], ["Ga", 0.3333, 0.6667, 0.3782], ["Ga", 0.3333, 0.1667, 0.3782], ["Ga", 0.5, 0.5, 0.3782], ["Ga", 0.6667, 0.8333, 0.3782], ["Ga", 0.5, 0.0, 0.3782], ["Ga", 0.6667, 0.3333, 0.3782], ["Ga", 0.8333, 0.6667, 0.3782], ["Ga", 0.8333, 0.1667, 0.3782], ["N", 0.1667, 0.6667, 0.3645], ["N", 0.3333, 1.0, 0.3645], ["N", 0.1667, 0.1667, 0.3645], ["N", 0.3333, 0.5, 0.3645], ["N", 0.5, 0.8333, 0.3645], ["N", 0.5, 0.3333, 0.3645], ["N", 0.6667, 0.6667, 0.3645], ["N", 0.8333, 1.0, 0.3645], ["N", 0.6667, 0.1667, 0.3645], ["N", 0.8333, 0.5, 0.3645], ["N", 0.0, 0.8333, 0.3645], ["N", 1.0, 0.3333, 0.3645], ["H", 0.3333, 1.0, 0.3427], ["H", 0.1667, 0.1667, 0.3427], ["H", 0.3333, 0.5, 0.3427], ["H", 0.5, 0.8333, 0.3427], ["H", 0.6667, 0.6667, 0.3427], ["H", 0.6667, 0.1667, 0.3427], ["H", 0.8333, 0.5, 0.3427], ["H", 0.0, 0.8333, 0.3427], ["H", 1.0, 0.3333, 0.3427], ["Ga", 0.9967, 0.5007, 0.0003], ["Ga", 0.166, 0.8311, 0.9965], ["Ga", 0.994, 0.9931, 0.999], ["Ga", 0.1647, 0.334, 0.9987], ["Ga", 0.326, 0.6633, 0.9963], ["Ga", 0.3261, 0.1652, 0.9985], ["Ga", 0.4965, 0.5037, 0.0007], ["Ga", 0.6672, 0.8433, 0.9982], ["Ga", 0.4966, 0.0011, 0.0085], ["Ga", 0.6591, 0.3369, 0.9991], ["Ga", 0.835, 0.6679, 0.0086], ["Ga", 0.8353, 0.1716, 0.9998], ["N", 0.166, 0.6683, 0.0133], ["N", 0.3278, 0.9987, 0.014], ["N", 0.1599, 0.1639, 0.0129], ["N", 0.3304, 0.5029, 0.0136], ["N", 0.4945, 0.8306, 0.0131], ["N", 0.493, 0.3338, 0.0133], ["N", 0.6681, 0.6734, 0.0132], ["N", 0.8327, 0.0039, 0.0139], ["N", 0.6659, 0.1712, 0.0129], ["N", 0.8261, 0.4963, 0.015], ["N", 0.004, 0.8333, 0.0145], ["N", 0.9996, 0.3356, 0.0138], ["Ga", 0.1676, 0.6675, 0.0548], ["Ga", 0.3299, 0.9996, 0.0562], ["Ga", 0.1657, 0.167, 0.0548], ["Ga", 0.3319, 0.5003, 0.0552], ["Ga", 0.4986, 0.8299, 0.0559], ["Ga", 0.4986, 0.333, 0.0553], ["Ga", 0.665, 0.6675, 0.0562], ["Ga", 0.8339, 0.0007, 0.0553], ["Ga", 0.6691, 0.1693, 0.0562], ["Ga", 0.833, 0.4979, 0.0568], ["Ga", 0.0033, 0.8358, 0.0564], ["Ga", 0.0011, 0.3338, 0.0554], ["N", 0.0, 0.5, 0.0693], ["N", 0.1667, 0.8333, 0.0693], ["N", 0.0, 0.0, 0.0693], ["N", 0.1667, 0.3333, 0.0693], ["N", 0.3333, 0.6667, 0.0693], ["N", 0.3333, 0.1667, 0.0693], ["N", 0.5, 0.5, 0.0693], ["N", 0.6667, 0.8333, 0.0693], ["N", 0.5, 0.0, 0.0693], ["N", 0.6667, 0.3333, 0.0693], ["N", 0.8333, 0.6667, 0.0693], ["N", 0.8333, 0.1667, 0.0693], ["Ga", 0.0, 0.5, 0.1112], ["Ga", 0.1667, 0.8333, 0.1112], ["Ga", 0.0, 0.0, 0.1112], ["Ga", 0.1667, 0.3333, 0.1112], ["Ga", 0.3333, 0.6667, 0.1112], ["Ga", 0.3333, 0.1667, 0.1112], ["Ga", 0.5, 0.5, 0.1112], ["Ga", 0.6667, 0.8333, 0.1112], ["Ga", 0.5, 0.0, 0.1112], ["Ga", 0.6667, 0.3333, 0.1112], ["Ga", 0.8333, 0.6667, 0.1112], ["Ga", 0.8333, 0.1667, 0.1112], ["N", 0.1667, 0.6667, 0.1249], ["N", 0.3333, 1.0, 0.1249], ["N", 0.1667, 0.1667, 0.1249], ["N", 0.3333, 0.5, 0.1249], ["N", 0.5, 0.8333, 0.1249], ["N", 0.5, 0.3333, 0.1249], ["N", 0.6667, 0.6667, 0.1249], ["N", 0.8333, 1.0, 0.1249], ["N", 0.6667, 0.1667, 0.1249], ["N", 0.8333, 0.5, 0.1249], ["N", 0.0, 0.8333, 0.1249], ["N", 1.0, 0.3333, 0.1249], ["Ga", 0.1667, 0.6667, 0.1668], ["Ga", 0.3333, 1.0, 0.1668], ["Ga", 0.1667, 0.1667, 0.1668], ["Ga", 0.3333, 0.5, 0.1668], ["Ga", 0.5, 0.8333, 0.1668], ["Ga", 0.5, 0.3333, 0.1668], ["Ga", 0.6667, 0.6667, 0.1668], ["Ga", 0.8333, 1.0, 0.1668], ["Ga", 0.6667, 0.1667, 0.1668], ["Ga", 0.8333, 0.5, 0.1668], ["Ga", 0.0, 0.8333, 0.1668], ["Ga", 1.0, 0.3333, 0.1668], ["N", 0.0, 0.5, 0.1805], ["N", 0.1667, 0.8333, 0.1805], ["N", 0.0, 0.0, 0.1805], ["N", 0.1667, 0.3333, 0.1805], ["N", 0.3333, 0.6667, 0.1805], ["N", 0.3333, 0.1667, 0.1805], ["N", 0.5, 0.5, 0.1805], ["N", 0.6667, 0.8333, 0.1805], ["N", 0.5, 0.0, 0.1805], ["N", 0.6667, 0.3333, 0.1805], ["N", 0.8333, 0.6667, 0.1805], ["N", 0.8333, 0.1667, 0.1805], ["Ga", 0.0, 0.5, 0.2224], ["Ga", 0.1667, 0.8333, 0.2224], ["Ga", 0.0, 0.0, 0.2224], ["Ga", 0.1667, 0.3333, 0.2224], ["Ga", 0.3333, 0.6667, 0.2224], ["Ga", 0.3333, 0.1667, 0.2224], ["Ga", 0.5, 0.5, 0.2224], ["Ga", 0.6667, 0.8333, 0.2224], ["Ga", 0.5, 0.0, 0.2224], ["Ga", 0.6667, 0.3333, 0.2224], ["Ga", 0.8333, 0.6667, 0.2224], ["Ga", 0.8333, 0.1667, 0.2224], ["N", 0.1667, 0.6667, 0.2361], ["N", 0.3333, 1.0, 0.2361], ["N", 0.1667, 0.1667, 0.2361], ["N", 0.3333, 0.5, 0.2361], ["N", 0.5, 0.8333, 0.2361], ["N", 0.5, 0.3333, 0.2361], ["N", 0.6667, 0.6667, 0.2361], ["N", 0.8333, 1.0, 0.2361], ["N", 0.6667, 0.1667, 0.2361], ["N", 0.8333, 0.5, 0.2361], ["N", 0.0, 0.8333, 0.2361], ["N", 1.0, 0.3333, 0.2361], ["H", 0.3333, 1.0, 0.2579], ["H", 0.1667, 0.1667, 0.2579], ["H", 0.3333, 0.5, 0.2579], ["H", 0.5, 0.8333, 0.2579], ["H", 0.6667, 0.6667, 0.2579], ["H", 0.6667, 0.1667, 0.2579], ["H", 0.8333, 0.5, 0.2579], ["H", 0.0, 0.8333, 0.2579], ["H", 1.0, 0.3333, 0.2579], ["Zr", 0.0672, 0.7824, 0.7229], ["La", 0.5635, 0.8341, 0.8674], ["N", 0.5263, 0.6962, 0.8277], ["N", 0.6676, 0.8716, 0.9585], ["O", 0.3819, 0.864, 0.8852], ["O", 0.3159, 0.1618, 0.6396], ["Zr", 0.2217, 0.159, 0.7234], ["N", 0.479, 0.7211, 0.7401], ["O", 0.2333, 0.4288, 0.8929], ["N", 0.3141, 0.1337, 0.9591], ["La", 0.4949, 0.8912, 0.9343], ["O", 0.1757, 0.8203, 0.6409], ["N", 0.0115, 0.4756, 0.6413], ["Zr", 0.4625, 0.7294, 0.7875], ["O", 0.832, 0.9424, 0.8133], ["Zr", 0.4723, 0.2371, 0.9316], ["O", 0.9683, 0.663, 0.686], ["N", 0.553, 0.0638, 0.7041], ["O", 0.5865, 0.1438, 0.9145], ["Zr", 0.7493, 0.0819, 0.8083], ["Zr", 0.5109, 0.667, 0.6601], ["O", 0.374, 0.5293, 0.6908], ["Zr", 0.1465, 0.3405, 0.7847], ["Zr", 0.6541, 0.6663, 0.732], ["La", 0.9149, 0.3203, 0.7327], ["O", 0.0896, 0.4707, 0.6957], ["O", 0.1864, 0.3525, 0.9596], ["La", 0.868, 0.9656, 0.6827], ["O", 0.9915, 0.5568, 0.7813], ["N", 0.9629, 0.9435, 0.9595], ["O", 0.8765, 0.1818, 0.695], ["O", 0.9312, 0.2384, 0.7919], ["O", 0.3084, 0.7764, 0.7916], ["Zr", 0.7193, 0.71, 0.8181], ["O", 0.6779, 0.7113, 0.6889], ["N", 0.7735, 0.933, 0.729], ["O", 0.0229, 0.5465, 0.9014], ["O", 0.5094, 0.5434, 0.962], ["La", 0.8916, 0.6146, 0.8667], ["O", 0.6156, 0.1691, 0.816], ["O", 0.1247, 0.1874, 0.8501], ["O", 0.3401, 0.6751, 0.6427], ["N", 0.0541, 0.1033, 0.9097], ["O", 0.3771, 0.1481, 0.7476], ["La", 0.4184, 0.0267, 0.7843], ["La", 0.1022, 0.4652, 0.8567], ["O", 0.6758, 0.5125, 0.8294], ["La", 0.5298, 0.5056, 0.8708], ["O", 0.7579, 0.9429, 0.9049], ["La", 0.7716, 0.41, 0.7972], ["Zr", 0.2404, 0.2407, 0.8905], ["O", 0.2079, 0.4784, 0.8155], ["O", 0.7562, 0.3427, 0.6997], ["O", 0.8463, 0.1875, 0.9597], ["Zr", 0.1027, 0.7376, 0.8006], ["Zr", 0.1465, 0.9871, 0.9352], ["O", 0.6645, 0.6994, 0.7767], ["La", 0.9218, 0.9814, 0.8674], ["La", 0.6949, 0.7068, 0.9364], ["N", 0.5904, 0.9401, 0.7812], ["Zr", 0.5732, 0.2487, 0.7259], ["N", 0.6743, 0.3226, 0.6439], ["La", 0.7323, 0.5092, 0.6747], ["La", 0.9304, 0.93, 0.767], ["O", 0.7512, 0.7383, 0.8654], ["Zr", 0.8862, 0.0507, 0.9384], ["Zr", 0.3366, 0.4917, 0.9351], ["O", 0.7324, 0.0611, 0.8517], ["O", 0.5084, 0.6785, 0.9086], ["Zr", 0.0299, 0.3182, 0.6633], ["N", 0.2369, 0.7535, 0.7061], ["N", 0.5058, 0.5004, 0.6422], ["O", 0.3985, 0.2364, 0.6942], ["O", 0.155, 0.2409, 0.6894], ["N", 0.4198, 0.3736, 0.9145], ["N", 0.2581, 0.9834, 0.8268], ["Zr", 0.2832, 0.5998, 0.7191], ["O", 0.6832, 0.8312, 0.6405], ["O", 0.3007, 0.0803, 0.9012], ["Zr", 0.1241, 0.6466, 0.6658], ["O", 0.8661, 0.7331, 0.7367], ["O", 0.0525, 0.8483, 0.8872], ["N", 0.8529, 0.1544, 0.6425], ["O", 0.5205, 0.0191, 0.6423], ["Zr", 0.129, 0.6459, 0.9386], ["Zr", 0.3342, 0.3239, 0.6633], ["N", 0.9734, 0.5085, 0.9614], ["N", 0.1137, 0.9683, 0.707], ["O", 0.6988, 0.4382, 0.8928], ["O", 0.644, 0.3435, 0.9595], ["O", 0.1777, 0.4641, 0.7513], ["N", 0.3187, 0.6652, 0.9544], ["O", 0.9291, 0.7444, 0.815], ["O", 0.6124, 0.4696, 0.7246], ["O", 0.1282, 0.6986, 0.8461], ["O", 0.2938, 0.2902, 0.7924], ["La", 0.8224, 0.353, 0.9294], ["O", 0.0855, 0.1637, 0.7527], ["Zr", 0.6962, 0.1758, 0.6664], ["Zr", 0.2745, 0.1804, 0.8271], ["Zr", 0.2337, 0.8957, 0.8672], ["N", 0.4124, 0.2748, 0.8571], ["N", 0.1674, 0.8313, 0.9555], ["O", 0.1237, 0.8608, 0.7657], ["Zr", 0.603, 0.9448, 0.7349], ["La", 0.3445, 0.0003, 0.6733], ["La", 0.6232, 0.2283, 0.8642], ["N", 0.6881, 0.2366, 0.758], ["O", 0.8601, 0.3975, 0.8458], ["O", 0.1835, 0.3281, 0.6369]]}, "structure_after_r2scan": {"lattice_angstrom": [[9.567, 5.524, 0.0], [-9.567, 5.524, 0.0], [0.0, 0.0, 46.715]], "sites_fractional": [["Ga", 0.003, 0.4941, 0.6025], ["Ga", 0.1744, 0.8313, 0.6019], ["Ga", 0.0027, 0.0032, 0.5931], ["Ga", 0.1709, 0.3365, 0.5982], ["Ga", 0.3352, 0.6675, 0.6026], ["Ga", 0.3364, 0.165, 0.6009], ["Ga", 0.5023, 0.4958, 0.6019], ["Ga", 0.6714, 0.8362, 0.6015], ["Ga", 0.5085, 0.003, 0.603], ["Ga", 0.6661, 0.3267, 0.6048], ["Ga", 0.8339, 0.6637, 0.5928], ["Ga", 0.8386, 0.1675, 0.603], ["N", 0.1685, 0.6645, 0.5872], ["N", 0.3375, 0.9987, 0.5878], ["N", 0.1709, 0.1669, 0.5857], ["N", 0.3396, 0.5038, 0.5868], ["N", 0.5035, 0.8341, 0.5879], ["N", 0.5027, 0.3312, 0.5873], ["N", 0.6679, 0.6664, 0.5866], ["N", 0.8347, 0.9989, 0.5861], ["N", 0.6721, 0.1666, 0.5872], ["N", 0.8355, 0.4972, 0.5877], ["N", 0.0049, 0.8339, 0.5877], ["N", 0.0023, 0.3309, 0.5859], ["Ga", 0.1672, 0.6654, 0.5458], ["Ga", 0.3353, 0.0003, 0.5459], ["Ga", 0.1696, 0.1691, 0.5439], ["Ga", 0.3348, 0.5019, 0.5454], ["Ga", 0.4995, 0.8339, 0.5461], ["Ga", 0.5013, 0.3334, 0.5459], ["Ga", 0.6641, 0.6665, 0.5446], ["Ga", 0.831, 0.0006, 0.5445], ["Ga", 0.667, 0.1665, 0.5462], ["Ga", 0.8332, 0.4958, 0.5452], ["Ga", 0.0026, 0.8335, 0.5438], ["Ga", 0.9994, 0.3326, 0.5451], ["N", 0.0, 0.5, 0.5313], ["N", 0.1667, 0.8333, 0.5313], ["N", 0.0, 0.0, 0.5313], ["N", 0.1667, 0.3333, 0.5313], ["N", 0.3333, 0.6667, 0.5313], ["N", 0.3333, 0.1667, 0.5313], ["N", 0.5, 0.5, 0.5313], ["N", 0.6667, 0.8333, 0.5313], ["N", 0.5, 0.0, 0.5313], ["N", 0.6667, 0.3333, 0.5313], ["N", 0.8333, 0.6667, 0.5313], ["N", 0.8333, 0.1667, 0.5313], ["Ga", 0.0, 0.5, 0.4894], ["Ga", 0.1667, 0.8333, 0.4894], ["Ga", 0.0, 0.0, 0.4894], ["Ga", 0.1667, 0.3333, 0.4894], ["Ga", 0.3333, 0.6667, 0.4894], ["Ga", 0.3333, 0.1667, 0.4894], ["Ga", 0.5, 0.5, 0.4894], ["Ga", 0.6667, 0.8333, 0.4894], ["Ga", 0.5, 0.0, 0.4894], ["Ga", 0.6667, 0.3333, 0.4894], ["Ga", 0.8333, 0.6667, 0.4894], ["Ga", 0.8333, 0.1667, 0.4894], ["N", 0.1667, 0.6667, 0.4757], ["N", 0.3333, 1.0, 0.4757], ["N", 0.1667, 0.1667, 0.4757], ["N", 0.3333, 0.5, 0.4757], ["N", 0.5, 0.8333, 0.4757], ["N", 0.5, 0.3333, 0.4757], ["N", 0.6667, 0.6667, 0.4757], ["N", 0.8333, 1.0, 0.4757], ["N", 0.6667, 0.1667, 0.4757], ["N", 0.8333, 0.5, 0.4757], ["N", 0.0, 0.8333, 0.4757], ["N", 1.0, 0.3333, 0.4757], ["Ga", 0.1667, 0.6667, 0.4338], ["Ga", 0.3333, 1.0, 0.4338], ["Ga", 0.1667, 0.1667, 0.4338], ["Ga", 0.3333, 0.5, 0.4338], ["Ga", 0.5, 0.8333, 0.4338], ["Ga", 0.5, 0.3333, 0.4338], ["Ga", 0.6667, 0.6667, 0.4338], ["Ga", 0.8333, 1.0, 0.4338], ["Ga", 0.6667, 0.1667, 0.4338], ["Ga", 0.8333, 0.5, 0.4338], ["Ga", 0.0, 0.8333, 0.4338], ["Ga", 1.0, 0.3333, 0.4338], ["N", 0.0, 0.5, 0.4201], ["N", 0.1667, 0.8333, 0.4201], ["N", 0.0, 0.0, 0.4201], ["N", 0.1667, 0.3333, 0.4201], ["N", 0.3333, 0.6667, 0.4201], ["N", 0.3333, 0.1667, 0.4201], ["N", 0.5, 0.5, 0.4201], ["N", 0.6667, 0.8333, 0.4201], ["N", 0.5, 0.0, 0.4201], ["N", 0.6667, 0.3333, 0.4201], ["N", 0.8333, 0.6667, 0.4201], ["N", 0.8333, 0.1667, 0.4201], ["Ga", 0.0, 0.5, 0.3782], ["Ga", 0.1667, 0.8333, 0.3782], ["Ga", 0.0, 0.0, 0.3782], ["Ga", 0.1667, 0.3333, 0.3782], ["Ga", 0.3333, 0.6667, 0.3782], ["Ga", 0.3333, 0.1667, 0.3782], ["Ga", 0.5, 0.5, 0.3782], ["Ga", 0.6667, 0.8333, 0.3782], ["Ga", 0.5, 0.0, 0.3782], ["Ga", 0.6667, 0.3333, 0.3782], ["Ga", 0.8333, 0.6667, 0.3782], ["Ga", 0.8333, 0.1667, 0.3782], ["N", 0.1667, 0.6667, 0.3645], ["N", 0.3333, 1.0, 0.3645], ["N", 0.1667, 0.1667, 0.3645], ["N", 0.3333, 0.5, 0.3645], ["N", 0.5, 0.8333, 0.3645], ["N", 0.5, 0.3333, 0.3645], ["N", 0.6667, 0.6667, 0.3645], ["N", 0.8333, 1.0, 0.3645], ["N", 0.6667, 0.1667, 0.3645], ["N", 0.8333, 0.5, 0.3645], ["N", 0.0, 0.8333, 0.3645], ["N", 1.0, 0.3333, 0.3645], ["H", 0.3333, 1.0, 0.3427], ["H", 0.1667, 0.1667, 0.3427], ["H", 0.3333, 0.5, 0.3427], ["H", 0.5, 0.8333, 0.3427], ["H", 0.6667, 0.6667, 0.3427], ["H", 0.6667, 0.1667, 0.3427], ["H", 0.8333, 0.5, 0.3427], ["H", 0.0, 0.8333, 0.3427], ["H", 1.0, 0.3333, 0.3427], ["Ga", 0.9951, 0.5001, 0.9999], ["Ga", 0.164, 0.8307, 0.9966], ["Ga", 0.9932, 0.993, 0.9991], ["Ga", 0.1649, 0.334, 0.9987], ["Ga", 0.324, 0.6621, 0.996], ["Ga", 0.3252, 0.1644, 0.998], ["Ga", 0.4961, 0.504, 0.0001], ["Ga", 0.6665, 0.8423, 0.9979], ["Ga", 0.496, 0.001, 0.0086], ["Ga", 0.6576, 0.3361, 0.9988], ["Ga", 0.8345, 0.6681, 0.0078], ["Ga", 0.8351, 0.1716, 0.9997], ["N", 0.1642, 0.6674, 0.0134], ["N", 0.3273, 0.9983, 0.014], ["N", 0.1597, 0.1639, 0.013], ["N", 0.3304, 0.5028, 0.0136], ["N", 0.4938, 0.8306, 0.0131], ["N", 0.4921, 0.3338, 0.0132], ["N", 0.6674, 0.6728, 0.0134], ["N", 0.8319, 0.004, 0.014], ["N", 0.6655, 0.171, 0.0131], ["N", 0.8246, 0.4961, 0.0148], ["N", 0.003, 0.8331, 0.0147], ["N", 0.9994, 0.3357, 0.0138], ["Ga", 0.1673, 0.6674, 0.0546], ["Ga", 0.3296, 0.9996, 0.0559], ["Ga", 0.1657, 0.167, 0.0546], ["Ga", 0.3319, 0.5003, 0.0549], ["Ga", 0.4984, 0.8298, 0.0555], ["Ga", 0.4983, 0.3331, 0.0548], ["Ga", 0.6651, 0.6674, 0.0559], ["Ga", 0.8338, 0.0008, 0.0551], ["Ga", 0.6692, 0.1694, 0.0559], ["Ga", 0.8328, 0.498, 0.0564], ["Ga", 0.0029, 0.8355, 0.0562], ["Ga", 0.0012, 0.334, 0.0551], ["N", 0.0, 0.5, 0.0693], ["N", 0.1667, 0.8333, 0.0693], ["N", 0.0, 0.0, 0.0693], ["N", 0.1667, 0.3333, 0.0693], ["N", 0.3333, 0.6667, 0.0693], ["N", 0.3333, 0.1667, 0.0693], ["N", 0.5, 0.5, 0.0693], ["N", 0.6667, 0.8333, 0.0693], ["N", 0.5, 0.0, 0.0693], ["N", 0.6667, 0.3333, 0.0693], ["N", 0.8333, 0.6667, 0.0693], ["N", 0.8333, 0.1667, 0.0693], ["Ga", 0.0, 0.5, 0.1112], ["Ga", 0.1667, 0.8333, 0.1112], ["Ga", 0.0, 0.0, 0.1112], ["Ga", 0.1667, 0.3333, 0.1112], ["Ga", 0.3333, 0.6667, 0.1112], ["Ga", 0.3333, 0.1667, 0.1112], ["Ga", 0.5, 0.5, 0.1112], ["Ga", 0.6667, 0.8333, 0.1112], ["Ga", 0.5, 0.0, 0.1112], ["Ga", 0.6667, 0.3333, 0.1112], ["Ga", 0.8333, 0.6667, 0.1112], ["Ga", 0.8333, 0.1667, 0.1112], ["N", 0.1667, 0.6667, 0.1249], ["N", 0.3333, 1.0, 0.1249], ["N", 0.1667, 0.1667, 0.1249], ["N", 0.3333, 0.5, 0.1249], ["N", 0.5, 0.8333, 0.1249], ["N", 0.5, 0.3333, 0.1249], ["N", 0.6667, 0.6667, 0.1249], ["N", 0.8333, 1.0, 0.1249], ["N", 0.6667, 0.1667, 0.1249], ["N", 0.8333, 0.5, 0.1249], ["N", 0.0, 0.8333, 0.1249], ["N", 1.0, 0.3333, 0.1249], ["Ga", 0.1667, 0.6667, 0.1668], ["Ga", 0.3333, 1.0, 0.1668], ["Ga", 0.1667, 0.1667, 0.1668], ["Ga", 0.3333, 0.5, 0.1668], ["Ga", 0.5, 0.8333, 0.1668], ["Ga", 0.5, 0.3333, 0.1668], ["Ga", 0.6667, 0.6667, 0.1668], ["Ga", 0.8333, 1.0, 0.1668], ["Ga", 0.6667, 0.1667, 0.1668], ["Ga", 0.8333, 0.5, 0.1668], ["Ga", 0.0, 0.8333, 0.1668], ["Ga", 1.0, 0.3333, 0.1668], ["N", 0.0, 0.5, 0.1805], ["N", 0.1667, 0.8333, 0.1805], ["N", 0.0, 0.0, 0.1805], ["N", 0.1667, 0.3333, 0.1805], ["N", 0.3333, 0.6667, 0.1805], ["N", 0.3333, 0.1667, 0.1805], ["N", 0.5, 0.5, 0.1805], ["N", 0.6667, 0.8333, 0.1805], ["N", 0.5, 0.0, 0.1805], ["N", 0.6667, 0.3333, 0.1805], ["N", 0.8333, 0.6667, 0.1805], ["N", 0.8333, 0.1667, 0.1805], ["Ga", 0.0, 0.5, 0.2224], ["Ga", 0.1667, 0.8333, 0.2224], ["Ga", 0.0, 0.0, 0.2224], ["Ga", 0.1667, 0.3333, 0.2224], ["Ga", 0.3333, 0.6667, 0.2224], ["Ga", 0.3333, 0.1667, 0.2224], ["Ga", 0.5, 0.5, 0.2224], ["Ga", 0.6667, 0.8333, 0.2224], ["Ga", 0.5, 0.0, 0.2224], ["Ga", 0.6667, 0.3333, 0.2224], ["Ga", 0.8333, 0.6667, 0.2224], ["Ga", 0.8333, 0.1667, 0.2224], ["N", 0.1667, 0.6667, 0.2361], ["N", 0.3333, 1.0, 0.2361], ["N", 0.1667, 0.1667, 0.2361], ["N", 0.3333, 0.5, 0.2361], ["N", 0.5, 0.8333, 0.2361], ["N", 0.5, 0.3333, 0.2361], ["N", 0.6667, 0.6667, 0.2361], ["N", 0.8333, 1.0, 0.2361], ["N", 0.6667, 0.1667, 0.2361], ["N", 0.8333, 0.5, 0.2361], ["N", 0.0, 0.8333, 0.2361], ["N", 1.0, 0.3333, 0.2361], ["H", 0.3333, 1.0, 0.2579], ["H", 0.1667, 0.1667, 0.2579], ["H", 0.3333, 0.5, 0.2579], ["H", 0.5, 0.8333, 0.2579], ["H", 0.6667, 0.6667, 0.2579], ["H", 0.6667, 0.1667, 0.2579], ["H", 0.8333, 0.5, 0.2579], ["H", 0.0, 0.8333, 0.2579], ["H", 1.0, 0.3333, 0.2579], ["Zr", 0.0633, 0.7826, 0.723], ["La", 0.5582, 0.8329, 0.8675], ["N", 0.522, 0.6954, 0.8281], ["N", 0.6687, 0.8714, 0.9585], ["O", 0.3753, 0.8606, 0.886], ["O", 0.3124, 0.1597, 0.6397], ["Zr", 0.2199, 0.1577, 0.7237], ["N", 0.4766, 0.7202, 0.7405], ["O", 0.229, 0.4271, 0.893], ["N", 0.3127, 0.1302, 0.9589], ["La", 0.4921, 0.8882, 0.9343], ["O", 0.173, 0.8196, 0.641], ["N", 0.0123, 0.4749, 0.6417], ["Zr", 0.4574, 0.7274, 0.7878], ["O", 0.8292, 0.9384, 0.8139], ["Zr", 0.4691, 0.2341, 0.9309], ["O", 0.9659, 0.6666, 0.6854], ["N", 0.5542, 0.0618, 0.7038], ["O", 0.5847, 0.1412, 0.9144], ["Zr", 0.7465, 0.0794, 0.8085], ["Zr", 0.5122, 0.6673, 0.6604], ["O", 0.3754, 0.5304, 0.6909], ["Zr", 0.1445, 0.3361, 0.7845], ["Zr", 0.6494, 0.6637, 0.7323], ["La", 0.9134, 0.3176, 0.7334], ["O", 0.0877, 0.4706, 0.6959], ["O", 0.187, 0.3512, 0.96], ["La", 0.8703, 0.9624, 0.6841], ["O", 0.9893, 0.5548, 0.7808], ["N", 0.9618, 0.9434, 0.96], ["O", 0.8773, 0.1819, 0.6949], ["O", 0.9289, 0.2331, 0.7916], ["O", 0.3047, 0.7754, 0.7919], ["Zr", 0.7142, 0.7077, 0.8181], ["O", 0.6778, 0.7099, 0.6891], ["N", 0.7696, 0.9296, 0.7295], ["O", 0.0176, 0.5444, 0.9018], ["O", 0.5092, 0.543, 0.9617], ["La", 0.8851, 0.6123, 0.8668], ["O", 0.6141, 0.1676, 0.8158], ["O", 0.1196, 0.1826, 0.8505], ["O", 0.3438, 0.6773, 0.6424], ["N", 0.0486, 0.1028, 0.9102], ["O", 0.375, 0.1426, 0.7468], ["La", 0.4161, 0.0276, 0.7844], ["La", 0.0984, 0.465, 0.8563], ["O", 0.6697, 0.5094, 0.8298], ["La", 0.5231, 0.503, 0.8703], ["O", 0.753, 0.9378, 0.9055], ["La", 0.7689, 0.4111, 0.7973], ["Zr", 0.2343, 0.2382, 0.8906], ["O", 0.2054, 0.4749, 0.8153], ["O", 0.7548, 0.3411, 0.6997], ["O", 0.8446, 0.1868, 0.9599], ["Zr", 0.0991, 0.7353, 0.8005], ["Zr", 0.1412, 0.9838, 0.935], ["O", 0.6608, 0.6941, 0.7769], ["La", 0.9146, 0.9783, 0.8674], ["La", 0.694, 0.7075, 0.9343], ["N", 0.5875, 0.9394, 0.7815], ["Zr", 0.573, 0.2505, 0.7258], ["N", 0.6724, 0.3208, 0.6441], ["La", 0.7309, 0.5092, 0.6751], ["La", 0.9272, 0.9276, 0.767], ["O", 0.7451, 0.7351, 0.8659], ["Zr", 0.8822, 0.0481, 0.9388], ["Zr", 0.335, 0.491, 0.9347], ["O", 0.728, 0.0579, 0.8519], ["O", 0.5003, 0.6762, 0.9091], ["Zr", 0.0306, 0.3177, 0.6637], ["N", 0.2331, 0.7535, 0.7059], ["N", 0.5067, 0.4998, 0.6424], ["O", 0.3973, 0.2336, 0.6942], ["O", 0.1571, 0.2432, 0.6899], ["N", 0.4134, 0.37, 0.9148], ["N", 0.2564, 0.9815, 0.8281], ["Zr", 0.2813, 0.5991, 0.7191], ["O", 0.6858, 0.8282, 0.6403], ["O", 0.2956, 0.0788, 0.9015], ["Zr", 0.1211, 0.6474, 0.6663], ["O", 0.8614, 0.729, 0.7366], ["O", 0.0476, 0.8453, 0.8889], ["N", 0.8544, 0.1545, 0.6425], ["O", 0.5223, 0.0182, 0.6422], ["Zr", 0.1251, 0.6454, 0.9384], ["Zr", 0.3343, 0.3232, 0.6638], ["N", 0.9683, 0.5077, 0.9612], ["N", 0.1051, 0.9673, 0.7069], ["O", 0.6935, 0.4359, 0.8938], ["O", 0.6386, 0.336, 0.9596], ["O", 0.1777, 0.4611, 0.7511], ["N", 0.3132, 0.6633, 0.9549], ["O", 0.923, 0.7372, 0.8152], ["O", 0.6091, 0.4668, 0.7247], ["O", 0.1233, 0.6961, 0.8464], ["O", 0.292, 0.2852, 0.7924], ["La", 0.8173, 0.3503, 0.9286], ["O", 0.0836, 0.1612, 0.7527], ["Zr", 0.6976, 0.1754, 0.6665], ["Zr", 0.2707, 0.1768, 0.8275], ["Zr", 0.2268, 0.8903, 0.8679], ["N", 0.4105, 0.272, 0.8572], ["N", 0.1596, 0.8279, 0.9559], ["O", 0.1194, 0.8602, 0.7661], ["Zr", 0.5999, 0.9433, 0.7352], ["La", 0.3466, 0.9999, 0.6739], ["La", 0.6157, 0.226, 0.8635], ["N", 0.6865, 0.2389, 0.7579], ["O", 0.8565, 0.3954, 0.8463], ["O", 0.1848, 0.3295, 0.6371]]}, "definitions": "The barrier for holes is the channel's valence edge less the insulator's, and that for electrons is the insulator's conduction edge less the channel's. By our own rule, the glass's valence edge passes over one filled level for every 20 anions, which in oxides usually puts it 0.2 to 0.7 eV under the highest, and with nitrogen can put it further. Its conduction edge passes over up to as many empty levels that are spread over fewer than ten atoms.", "run_times": ["r²SCAN and HSE06 on the channel's crystal (4 atoms): 11 s on 16 vCPUs (Intel Xeon).", "melt, quench and vibrations of the glass with PET-MAD, 6 runs (98 atoms): 1,452 to 1,570 s each on 4 vCPUs (AMD EPYC).", "r²SCAN relaxation of the glass in the DFT code, 6 runs (98 atoms): 128 to 1,403 s each on 16 vCPUs (AMD EPYC, Intel Xeon).", "levels of the glass in the DFT code, once with HSE06 and twice with dielectric-dependent PBE0, 6 runs (98 atoms): 231 to 624 s each on 16 vCPUs (AMD EPYC, Intel Xeon).", "melt and quench of the insulator on the channel with PET-MAD, 10 runs (278 atoms): 641 to 1,676 s each on 16 vCPUs (AMD EPYC, Intel Xeon).", "r²SCAN relaxation of the stack in the DFT code, 10 runs (368 atoms): 458 to 799 s each on 16 vCPUs (AMD EPYC, Intel Xeon)."]}